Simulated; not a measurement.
{"formula": "Hf3Co5B2", "space_group": "P4/mbm", "property": "orbital make-up of the electronic states", "method": {"name": "r²SCAN, with Löwdin's projections of the states", "program": "our DFT code", "known_error": "In our tests on 61 crystals, our DFT code and VASP agreed within 0.05 eV on a centre and 1 point on a share nine times in ten, but another choice of orbitals often changes a share by 10 to 60% of itself, and typically moves a centre by 0.1 eV, or by 0.3 for an early metal's d and 0.7 for a metal's p."}, "notes": ["Our DFT code projects the states on free atoms' orbitals, made orthogonal by Löwdin's method, and our own script averages over energy, so counts and shares are approximate.", "A shell's centre is the mean energy of the middle 80% of its filled states, over all its element's atoms, and its marks are the means around their 10% and 90% points. Its count includes its share of the bonds, so a formally empty shell has one too.", "Energies are from the Fermi level, and states are counted down to −12 eV, or −17 for Hf 5d and B 2p. A shell may have gaps between its marks, so its centre is a mean and needn't be a level. Weight in a distant band can pull a mark far out, and the centre too.", "Densities of states are of both spins, and are converged to about 5%, except beside narrow peaks and in dips. Those at the Fermi level are averaged over about 0.1 eV, so beside a steep edge they take in its tail.", "The rest of the states lies in shells that aren't named, such as most elements' outer s, or in no orbital, as between the atoms. Most metals' empty p shells aren't projected on, so their neighbours' counts and shares take in part of that weight.", "These states are calculated without spin–orbit coupling, which would split Hf 5d.", "The remaining notes are on the crystal's structure and ground state.", "r²SCAN puts the magnetic metals Cr, Fe and Co too low in energy beside many of their compounds, so one that has been made can seem unstable, most of all where that element is among its competing phases.", "r²SCAN can give a metal moments that are too large, or that the real one lacks, and can choose the wrong order."], "caution": "The crystal's structure or ground state is in some doubt; see the notes after the results.", "values": {"filled_shells": {"Hf 5d": {"electrons_per_atom": 3.1, "centre_eV": -2.96, "lower_mark_eV": -5.9, "upper_mark_eV": -1.0}, "Co 3d": {"electrons_per_atom": 7.8, "centre_eV": -2.5, "lower_mark_eV": -4.4, "upper_mark_eV": -1.2}, "B 2p": {"electrons_per_atom": 2.7, "centre_eV": -4.35, "lower_mark_eV": -6.6, "upper_mark_eV": -1.4}}, "states_at_the_fermi_level_per_eV_per_atom": 0.28, "mean_states_per_eV_per_atom_in_ranges_from_the_fermi_level": {"−1.5 to 0 eV": 0.69, "−0.3 to 0 eV": 0.36, "0 to 0.3 eV": 0.43, "0 to 1.5 eV": 0.71}, "shares_at_the_fermi_level_percent": {"Co 3d": 52, "Hf 5d": 26, "B 2p": 9, "the rest": 13}, "states_at_the_fermi_level_per_eV_per_atom_of_its_element": {"Hf 5d": 0.24, "Co 3d": 0.29, "B 2p": 0.13}}, "structure": {"cell": {"a": 8.866, "c": 3.103}, "sites": [["Hf", "2a", 0, 0, 0], ["Hf", "4g", 0.1751, 0.6751, 0], ["Co", "2c", 0, 0.5, 0.5], ["Co", "8j", 0.0687, 0.2293, 0.5], ["B", "4g", 0.3844, 0.8844, 0]], "relaxed_in": "r²SCAN", "starting_structure": "a calculated one from the Alexandria database"}, "ground_state": {"method": "r²SCAN", "program": "our DFT code", "energy_above_hull_meV_per_atom": 24, "magnetic_order": "antiferromagnetic", "kind_of_order_is_decided_in_this_method": false}, "notes_on_the_results": {"notes": ["Within 1.5 eV of the Fermi level the density of states, per eV and atom and averaged over about 0.1 eV, is highest (1.53) at the lower end of that range. Within 1.5 eV of the Fermi level it is lowest (0.26) at −0.60 eV.", "The remaining notes are on the crystal's structure and ground state.", "The magnetic order is undecided, since the lowest states are too close to rank with confidence.", "In its magnetic order, a distortion strains the crystal by up to 1.1% and shifts atoms by up to 0.02 Å, which is averaged out in the structure that is given."]}, "run_times": {"this_property": ["Our DFT code, r²SCAN single point with density of states (40 atoms, 99 k-points, 756-point k-mesh for the density of states, spin-polarised): 31 min on 16 vCPUs (Intel Xeon)."]}}